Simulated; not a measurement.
{"formula": "YPdBi", "space_group": "F-43m", "property": "point defect", "of": {"defect": "Y vacancy"}, "method": {"name": "HSE06 supercell at one k-point, with the atoms held where r²SCAN left them after a search in PBEsol, and corrected for its size", "program": "VASP 6.6.1, with our DFT code for the band gap and the permittivities, and pydefect 0.10.1 for the correction", "known_error": "This sort of defect wasn't checked systematically, but donors' levels deeper than 0.1 eV were 0.3 eV from measured ones on average, and anion vacancies' 0.5 eV."}, "notes": ["Charges from +3 to −3 were calculated, in a supercell of 48 atoms whose images lie 11.6 Å apart. There, at one mean-value k-point, away from Γ, VASP relaxed 18 defect structures with PBEsol, and then, with r²SCAN, the best at each charge that the defect held. A relaxation stops, often at its first step in the second functional, once it is predicted to gain under 4 meV more in the first or 8 meV in the second, and that gain is counted. One that runs out of steps may have up to 50 meV left. The size correction (after Kumagai and Oba) uses a static permittivity of 19.9, from our DFT code's perturbation theory with r²SCAN. That functional gives this crystal a direct gap of only 0.18 eV, so the permittivity is a rough one, from a coarse k-mesh that avoids the points of high symmetry.", "This method can miss carriers that trap themselves on low-spin Co in its oxides, so it may miss one on Pd here, and a shallow level may in truth be deep.", "A shallow level's depth isn't the hybrid's own, since the model takes its mass and permittivity from the study in r²SCAN.", "The remaining notes are on the crystal's structure and ground state.", "The ground state's two gaps alone don't show whether spin–orbit coupling has inverted the bands.", "Without spin–orbit coupling, the gap in r²SCAN of a compound of Pb, Bi or Po can be far wider than the real one, as it is in PbTe and Bi₂Te₃.", "With spin–orbit coupling a gap in r²SCAN is usually too narrow, unless the bands are inverted, so it needn't be nearer the real one than the gap without."], "structure": {"cell": {"a": 6.686}, "sites": [["Y", "4a", 0, 0, 0], ["Pd", "4c", 0.25, 0.25, 0.25], ["Bi", "4b", 0.5, 0.5, 0.5]], "relaxed_in": "r²SCAN", "starting_structure": "a calculated one from the Materials Project"}, "values": {"host_band_gap_eV": 0.3, "stable_charges": [0, -1, -2, -3], "transition_levels": [{"charges": "0/-1", "above_valence_band_eV": 0.0, "below_conduction_band_eV": 0.3, "kind": "shallow acceptor"}, {"charges": "-1/-2", "above_valence_band_eV": 0.04, "below_conduction_band_eV": 0.27, "kind": "shallow acceptor"}, {"charges": "-2/-3", "above_valence_band_eV": 0.08, "below_conduction_band_eV": 0.22, "kind": "shallow acceptor"}]}, "ground_state": {"method": "r²SCAN", "program": "our DFT code", "energy_above_hull_meV_per_atom": 0, "magnetic_order": "none"}, "notes_on_the_results": {"notes": ["VASP then ran HSE06 on three of the defect's structures and on the perfect cell, with the atoms held. Those are the states that were stable in r²SCAN or might become so, and the hybrid hasn't tested any other charge. The valence-band top is the perfect cell's highest level, moved by r²SCAN's step from its k-point to the true top, and the gap of 0.3 eV is HSE06's by our DFT code. These values leave out spin–orbit coupling, which narrows the ground state's gap by 0.12 eV.", "As the Fermi level rises through the gap, the defect's charge goes from 0 to −1, then −2, then −3. (0/−1) is shallow: no deeper state of its hole was found, and a hydrogen-like model with a calculated band mass of 0.26 free-electron masses binds it by under 0.01 eV. (−1/−2) is shallow: no deeper state of its hole was found, and a hydrogen-like model with a calculated band mass of 0.26 free-electron masses binds it by roughly 0.036 eV. (−2/−3) is shallow: no deeper state of its hole was found, and a hydrogen-like model with a calculated band mass of 0.26 free-electron masses binds it by roughly 0.081 eV. No positive state was found to be stable in the gap.", "Counting from the valence-band top, the study from r²SCAN's energies, in the same gap, has (0/−1) shallow, under 0.01 eV from the valence-band top by a hydrogen-like model; (−1/−2) shallow, about 0.036 eV from the valence-band top by a hydrogen-like model; (−2/−3) shallow, about 0.081 eV from the valence-band top by a hydrogen-like model.", "At a charge of −3, its 4 nearest Pd (at first 2.90 Å away) move about 0.1 Å outwards, and its 6 nearest Bi (at first 3.34 Å away) move about 0.1 Å inwards.", "In HSE06 some of the charge is in a band at a charge of −1 and −2, so those are left out.", "These further numbers aren't settled. States at a charge of −1 and −2 aren't counted, since some of the charge is in a band. If they are counted, then by HSE06's own states, at −1, −2 and −3, (−1/−2) lies 0.11 eV inside the valence band, and (−2/−3) lies 0.01 eV inside the valence band. The energy of so spread a hole depends on the cell. At its one k-point, the perfect crystal's highest filled level lies 0.60 eV below the valence-band top, and the hole gains up to 0.11 eV by exchange with itself."]}, "run_times": {"this_property": ["Our DFT code, r²SCAN single point (3 atoms, 5×5×5 k-mesh): 5 s on 4 vCPUs (AMD EPYC).", "Our DFT code, HSE06 single point with band energies, 4 runs (3 atoms, 6×6×6 k-mesh): from 14 s (bands at 1 k-point) to 19 s (bands at 2 k-points) on 16 vCPUs (AMD EPYC), summing to 68 s.", "Our DFT code, r²SCAN single point with band energies (3 atoms, 6×6×6 k-mesh, bands at 4 k-points): 6 s on 4 vCPUs (AMD EPYC).", "Our DFT code, r²SCAN DFPT permittivity and Born charges with their ground state (3 atoms, 5×5×5 k-mesh): 35 s on 4 vCPUs (AMD EPYC).", "Our DFT code, r²SCAN DFPT Γ-point phonons with their ground state (3 atoms, 5×5×5 k-mesh): 47 s on 4 vCPUs (AMD EPYC).", "pydefect, finite-size charge corrections, 21 runs: 2 to 3 s each on 4 vCPUs, summing to 46 s.", "Its runs, timed or not, include those on the perfect crystal, and the semilocal search for the defect's structures."]}}